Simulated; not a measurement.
{"formula": "Zr5Al3", "space_group": "I4/mcm", "property": "Bader charges", "method": {"name": "r²SCAN, with Bader's analysis of the density", "program": "our DFT code", "known_error": "In our tests on over 100 crystals, our DFT code's and VASP's mean charges of an element differed by 0.01 e in the median, and by about 0.3 e at most, in perchlorates, where our DFT code's match a calculation with all the electrons."}, "notes": ["Sites are numbered by element in the order of the structure's list, and are given only where an element's atoms differ by 0.05 e or more.", "A Bader charge is not an oxidation state: in a salt it's usually smaller, and in an alloy it also counts how the atoms share the space.", "Our own script averages the atoms' charges, and gives any maximum of the density on a bond between two like atoms of a non-metal or metalloid to those atoms.", "Electrons between the atoms, as in an electride, count as an atom's unless the density has a maximum there.", "The remaining notes are on the crystal's structure and ground state.", "r²SCAN can give a metal moments that are too large, or that the real one lacks, and can choose the wrong order."], "caution": "The crystal's structure or ground state is in some doubt; see the notes after the results.", "values": {"mean_charges_e": {"Zr": 0.83, "Al": -1.39}, "charges_of_unlike_sites_e": {"Zr1": 0.54, "Zr2": 0.91, "Al1": -1.29, "Al2": -1.43}, "mean_basin_volumes_Å3": {"Zr": 18.7, "Al": 24.1}}, "structure": {"cell": {"a": 11.116, "c": 5.368}, "sites": [["Zr", "4b", 0, 0.5, 0.25], ["Zr", "16k", 0.0783, 0.2193, 0], ["Al", "4a", 0, 0, 0.25], ["Al", "8h", 0.1636, 0.6636, 0]], "relaxed_in": "r²SCAN", "starting_structure": "a calculated one from the Materials Project"}, "ground_state": {"method": "r²SCAN", "program": "our DFT code", "energy_above_hull_meV_per_atom": 23, "magnetic_order": "ferromagnetic", "kind_of_order_is_decided_in_this_method": false}, "notes_on_the_results": {"notes": ["The remaining notes are on the crystal's structure and ground state.", "Learned potentials relaxed some other structures of this formula and put them higher, and DFT didn't calculate them, so one may still be lower.", "The magnetic order is undecided, since the lowest states are too close to rank with confidence."]}, "run_times": {"this_property": ["Our DFT code, r²SCAN single point with Bader charges (16 atoms, 320 k-points, spin-polarised): 29 s on 16 vCPUs (AMD EPYC)."]}}